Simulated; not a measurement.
{"formula": "Y4In5", "space_group": "P6_3/mcm", "property": "plasma frequency and Fermi velocity", "method": {"name": "r²SCAN", "program": "The DFT code and BoltzTraP2 26.3.1", "known_error": "In our tests on 28 metals, its plasma frequencies missed the measured ones by 13% in the median and were mostly too high, most of all in the magnets Fe and FeSn, at 1.7 and 2.6 times the measured."}, "notes": ["BoltzTraP2 interpolated the bands from 1680 irreducible k-points. The sums over the Fermi surface are at 300 K, without spin–orbit coupling. The plasma frequency is Drude's, unscreened. All electrons are taken to have one mean free path λ, which isn't calculated. Correlations that make electrons heavier are left out."], "values": {"plasma_frequency_eV": 2.66, "rms_fermi_velocity_1e5_m_per_s": 3.21, "resistivity_times_mean_free_path_1e-16_ohm_m2": 25.9, "lowest_plasma_frequency_eV": 2.24, "highest_plasma_frequency_eV": 3.35, "resistivity_times_mean_free_path_along_best_axis_1e-16_ohm_m2": 18.1, "resistivity_times_mean_free_path_along_worst_axis_1e-16_ohm_m2": 33.1}, "structure": {"cell": {"a": 9.248, "c": 6.464}, "sites": [["Y", "2b", 0, 0, 0], ["Y", "6g", 0.3691, 0, 0.25], ["In", "4d", "1/3", "2/3", 0], ["In", "6g", 0.7004, 0, 0.25]], "relaxed_in": "r²SCAN", "starting_structure": "a calculated one from the Alexandria database"}, "ground_state": {"method": "r²SCAN", "program": "dft", "energy_above_hull_meV_per_atom": 87, "magnetic_order": "none"}, "notes_on_the_results": {"notes": ["The plasma frequency is 2.24 eV in the ab plane and 3.35 along c, with a root mean square of 2.66. On their own k-mesh, these sums have 0.70 states per eV and atom at the Fermi level.", "The resistivity times λ is 33.1 × 10⁻¹⁶ Ω m² in the ab plane and 18.1 along c, with a harmonic mean of 25.9."]}, "run_times": {"this_property": ["r²SCAN single point with band energies, 12 runs (18 atoms, 150 k-points): from 20 s (bands at 20 k-points) to 1.9 min (bands at 840 k-points) on 16 vCPUs (Intel Xeon), summing to 13 min.", "BoltzTraP2, band interpolation and Boltzmann transport, 6 runs (18 atoms): from 3 s (10 bands, 20 irreducible k-points) to 33 s (12 bands, 1,680 irreducible k-points) on 4 vCPUs, summing to 56 s.", "Together these used 3.5 vCPU-hours."]}}